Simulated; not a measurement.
{"film": "amorphous SiO₂", "gas": "CO₂", "method": "Plane-wave PAW DFT in VASP 6.6.1, at Γ, in fixed periodic cells with one neutral molecule or atom of the gas. The learned potential PET-MAD-S 1.6, with D3, proposed the sites and paths, and chose the optimiser's steps. Any structure here was then relaxed on r²SCAN+rVV10's own forces, with a cutoff of 400 eV and VASP's standard PAW datasets for most non-metals. Those settings also gave the vibrations, and leave multiple bonds such as N₂'s about 1% too long. Energies are single points at those structures, with more accurate datasets and a cutoff of 600 eV, in r²SCAN+rVV10, rev-vdW-DF2, PBE0-D3(BJ) and r²SCAN. The last lacks long-range dispersion, and any of them may prefer another site or path than the first's. Spin is assumed to be absent. Energies have no zero-point or thermal term, unless they say so.", "cells": "The film is modelled by 6 periodic cells, with no surface, which were chosen from 12 for a low energy, a wide gap and few dangling bonds. First the learned potential PET-MAD-S 1.6 quenched them from the melt at a median of about 80 K/ps, with springs to keep hot anions from pairing. r²SCAN, in an earlier build of our DFT code, then aged each by keeping whichever of over 100 local disturbances lowered it, and r²SCAN+rVV10 relaxed it to zero stress. This case tried 5 of them, with their atoms relaxed again in VASP.", "check_against_measurements": "This case has no verdict of its own. r²SCAN+rVV10's medians, with zero-point energy, were compared with measurements by marks that were set beforehand. For He, Ne, H₂, O₂, Ar and N₂ in plain, melt-quenched amorphous SiO₂ they're 0.07 eV from silica glass's heats of solution on average, and five bind too strongly. That passes the mark of 0.1 eV, but is 64% of their mean size, so it shows little more than that they're small. SiO₂ of ordinary density that was built by bond switching does the same.", "known_errors": "These are in r²SCAN+rVV10, with percentages of the values' mean size. A case's cells scatter by 0.12 eV (33%) on average, as a standard deviation, so a median of five is itself rough. In cells of 22 films, nearly all of light elements, eight k-points, relaxing at the final settings, or single points in a second code (our DFT code) each moved the value by at most 0.006 eV (under 2%) on average, as did eight copies of the cell with one molecule, in the learned potential. A harder search from another seed found a site more than 0.05 eV lower in 1 of 30 cells, by 0.38 eV (57% of that one).", "film_alone": {"atoms_in_a_cell": {"O": 72, "Si": 36}, "density_g_per_cm3": 2.27, "median_gap_at_Γ_eV": {"r²SCAN+rVV10": 6.23, "rev-vdW-DF2": 5.43, "PBE0-D3(BJ)": 8.24, "r²SCAN": 6.36}}, "definitions": "A cell's energy of solution is that of moving one molecule or atom from the vacuum to the lowest site found in that cell, and is negative where it binds. The gas has to stay whole, with no new covalent bond, though it may bind to a metal's ion, and H₂O, NH₃, HF and H₂ to any cation. The potential relaxed it from dozens of starts in each cell, and r²SCAN+rVV10 from the lowest few of those. A real film also has rare sites that cells so small lack, which could hold the first of a gas more tightly. The gas's vibrations are harmonic, with the film held. One whose force constant is negative or under 0.05 eV/Å² is listed as soft, and is raised to that wherever it's used. The film's strain energy is that of its atoms as they stand, with the gas taken away, minus the relaxed film's. Two of the film's atoms count as bonded up to 0.33 Å beyond their covalent radii's sum, but not a metal to a metal, Si or Ge, nor two cations that only share an edge. A bond is listed as broken or made only if their distance also changes by more than 0.5 Å.", "cells_with_a_value": 5, "free_gas_in_r²SCAN+rVV10": {"bonds_Å": [1.168, 1.168], "wavenumbers_per_cm": [650, 650, 1350, 2420]}, "median_energy_of_solution_eV": {"r²SCAN+rVV10": -0.47, "rev-vdW-DF2": -0.41, "PBE0-D3(BJ)": -0.42, "r²SCAN": -0.17}, "methods_with_dispersion_agree": {"on_the_sign": true, "spread_eV": 0.06, "as_a_percent_of_r²SCAN+rVV10's": 13}, "r²SCAN+rVV10's_median_with_the_gas's_zero-point_energy_eV": -0.45, "by_cell": {"cell 1": {"energy_above_the_free_gas_eV": {"r²SCAN+rVV10": -0.47, "rev-vdW-DF2": -0.37, "PBE0-D3(BJ)": -0.39, "r²SCAN": -0.16}, "r²SCAN+rVV10": {"zero-point_energy_above_the_free_gas's_eV": 0.02, "gas's_wavenumbers_per_cm": [40, 50, 70, 90, 150, 630, 640, 1350, 2410], "gas's_bonds_Å": [1.168, 1.17], "nearest_contacts_Å": "C···O 2.84, C···O 2.90, O···O 2.91, O···O 3.11, O···O 3.14, O···O 3.17", "gas's_Bader_charge": -0.01, "from_its_centre_to_the_untouched_film's_nearest_atom_Å": 2.8, "film's_largest_move_Å": "O 0.08", "film's_strain_energy_eV": 0.02, "film's_bonds_changed": "none", "gas's_atoms_from_its_centre_Å": "C 0.00 0.00 0.00; O 0.44 -1.02 0.37; O -0.44 1.02 -0.36", "film's_atoms_within_4_Å_of_that_centre": "O 2.42 1.49 -0.02; O -2.58 -1.08 -0.78; O 1.75 0.93 -2.61; O 2.21 1.00 2.46; O -3.26 1.24 0.29; Si 2.66 1.79 -1.58; Si -3.50 0.24 -0.96; O -2.47 0.49 2.66; O -1.23 -3.01 -1.80; Si 2.77 2.12 1.44; Si -2.54 -2.68 -0.92"}}, "cell 2": {"energy_above_the_free_gas_eV": {"r²SCAN+rVV10": -0.47, "rev-vdW-DF2": -0.43, "PBE0-D3(BJ)": -0.42, "r²SCAN": -0.17}, "r²SCAN+rVV10": {"zero-point_energy_above_the_free_gas's_eV": 0.02, "gas's_wavenumbers_per_cm": [30, 40, 60, 70, 90, 640, 640, 1350, 2400], "gas's_bonds_Å": [1.169, 1.17], "nearest_contacts_Å": "C···O 3.06, O···O 3.08, O···O 3.14, O···O 3.16, O···O 3.22, O···O 3.27", "gas's_Bader_charge": -0.02, "from_its_centre_to_the_untouched_film's_nearest_atom_Å": 3.09, "film's_largest_move_Å": "O 0.08", "film's_strain_energy_eV": 0.01, "film's_bonds_changed": "none", "gas's_atoms_from_its_centre_Å": "C 0.00 0.00 0.00; O -1.05 -0.51 0.00; O 1.05 0.51 0.00", "film's_atoms_within_4_Å_of_that_centre": "O 0.63 -0.98 -2.83; O -1.03 3.31 0.30; O -1.02 -2.96 -1.88; O -3.15 1.85 0.14; Si -0.42 -2.16 -3.16; Si 2.20 -0.60 -3.11; O 2.30 1.01 -2.92; O -0.38 -3.61 1.44; O 3.07 -1.44 -2.02"}}, "cell 3": {"energy_above_the_free_gas_eV": {"r²SCAN+rVV10": -0.58, "rev-vdW-DF2": -0.48, "PBE0-D3(BJ)": -0.52, "r²SCAN": -0.27}, "r²SCAN+rVV10": {"zero-point_energy_above_the_free_gas's_eV": 0.02, "gas's_wavenumbers_per_cm": [40, 60, 60, 90, 120, 640, 640, 1350, 2400], "gas's_bonds_Å": [1.169, 1.17], "nearest_contacts_Å": "O···O 3.04, C···O 3.08, O···O 3.09, O···O 3.18, O···O 3.19, O···O 3.23", "gas's_Bader_charge": -0.02, "from_its_centre_to_the_untouched_film's_nearest_atom_Å": 3.04, "film's_largest_move_Å": "O 0.19", "film's_strain_energy_eV": 0.01, "film's_bonds_changed": "none", "gas's_atoms_from_its_centre_Å": "C 0.00 0.00 0.00; O -0.26 1.13 0.17; O 0.26 -1.13 -0.17", "film's_atoms_within_4_Å_of_that_centre": "O 2.51 1.36 -1.06; O -1.18 0.36 -2.82; O -1.84 -0.81 2.69; O -3.26 0.25 0.80; O 1.26 -1.14 3.05; O 0.65 2.18 -2.75; Si 1.94 2.62 -1.91; Si -3.18 -1.00 1.81; Si -0.86 1.89 -3.23; O 3.70 -0.90 -0.70; O -2.21 2.25 2.29; Si -1.55 -1.07 -3.47; O -2.17 -2.18 -2.47; Si -3.30 1.84 1.14; O 2.83 -2.42 1.47"}}, "cell 4": {"energy_above_the_free_gas_eV": {"r²SCAN+rVV10": -0.47, "rev-vdW-DF2": -0.41, "PBE0-D3(BJ)": -0.43, "r²SCAN": -0.21}, "r²SCAN+rVV10": {"zero-point_energy_above_the_free_gas's_eV": 0.02, "gas's_wavenumbers_per_cm": [40, 50, 60, 60, 110, 640, 640, 1350, 2410], "gas's_bonds_Å": [1.167, 1.171], "nearest_contacts_Å": "O···O 3.04, C···O 3.14, C···O 3.17, C···O 3.18, O···O 3.27, O···O 3.31", "gas's_Bader_charge": -0.01, "from_its_centre_to_the_untouched_film's_nearest_atom_Å": 3.17, "film's_largest_move_Å": "O 0.05", "film's_strain_energy_eV": 0.01, "film's_bonds_changed": "none", "gas's_atoms_from_its_centre_Å": "C 0.00 0.00 0.00; O -0.62 -0.58 0.81; O 0.62 0.58 -0.81", "film's_atoms_within_4_Å_of_that_centre": "O 0.92 -2.84 -0.99; O -2.89 1.18 -0.56; O 2.51 -1.62 1.09; O -2.01 0.49 -2.82; O -0.47 1.73 3.20; O 0.61 -3.23 1.66; Si 0.27 -3.82 0.16; O 1.67 -1.39 -3.20; O -2.73 1.90 1.99; Si 1.87 -2.47 2.33"}}, "cell 5": {"energy_above_the_free_gas_eV": {"r²SCAN+rVV10": -0.45, "rev-vdW-DF2": -0.3, "PBE0-D3(BJ)": -0.35, "r²SCAN": -0.12}, "r²SCAN+rVV10": {"zero-point_energy_above_the_free_gas's_eV": 0.03, "gas's_wavenumbers_per_cm": [40, 80, 100, 130, 140, 630, 640, 1350, 2410], "gas's_bonds_Å": [1.167, 1.17], "nearest_contacts_Å": "O···O 2.85, O···O 2.90, C···O 2.95, O···O 2.99, O···O 3.00, O···O 3.02", "gas's_Bader_charge": -0.02, "from_its_centre_to_the_untouched_film's_nearest_atom_Å": 2.98, "film's_largest_move_Å": "O 0.15", "film's_strain_energy_eV": 0.04, "film's_bonds_changed": "none", "gas's_atoms_from_its_centre_Å": "C 0.00 0.00 0.00; O 0.88 0.69 0.34; O -0.88 -0.68 -0.34", "film's_atoms_within_4_Å_of_that_centre": "O 0.27 1.33 -2.63; O 1.25 -2.46 -1.19; O -1.34 -0.57 2.72; O -2.25 1.40 -1.74; O 1.07 -0.06 3.24; Si -1.29 1.30 -3.04; Si -2.33 2.70 -0.79; O -0.91 3.45 -0.83; O -2.75 2.37 0.74; O 3.74 0.29 -0.46; Si -2.66 -1.40 2.29; O -2.28 -2.72 1.39; Si -0.13 -1.03 3.71; Si 0.43 -2.98 -2.52; O 2.62 2.16 -2.00; O 3.35 -2.07 0.44; Si 2.42 -3.17 -0.26; O -3.69 -0.49 1.45"}}}, "run_times": ["r²SCAN+rVV10 relaxation and vibrations of the free gas, in VASP (3 atoms): 608 s on 16 vCPUs (Intel Xeon).", "single points in r²SCAN+rVV10, then rev-vdW-DF2, then r²SCAN, then PBE0-D3(BJ), in VASP, 16 runs (3 to 111 atoms): 222 to 1,812 s each on 16 vCPUs (AMD EPYC, Intel Xeon).", "r²SCAN+rVV10 relaxation of the film alone, in VASP, 9 runs (108 atoms): 171 to 708 s each on 16 vCPUs (AMD EPYC, Intel Xeon).", "the search for sites and paths with the learned potential PET-MAD-S 1.6, 5 runs (111 atoms): 2,415 to 6,213 s each on 16 vCPUs (AMD EPYC, Intel Xeon).", "r²SCAN+rVV10 relaxation of the gas at a site, in VASP, 19 runs (111 atoms): 215 to 788 s each on 16 vCPUs (AMD EPYC, Intel Xeon).", "r²SCAN+rVV10 search for the saddle at a top, in VASP, 15 runs (111 atoms): 336 to 1,902 s each on 16 vCPUs (AMD EPYC, Intel Xeon).", "r²SCAN+rVV10 relaxations from both sides of the highest top, in VASP, 5 runs (111 atoms): 816 to 2,410 s each on 16 vCPUs (AMD EPYC).", "single points in r²SCAN+rVV10, in VASP, 10 runs (108 atoms): 211 to 399 s each on 16 vCPUs (AMD EPYC, Intel Xeon).", "r²SCAN+rVV10 vibrations of the gas in the held film, in VASP, 10 runs (111 atoms): 1,023 to 1,919 s each on 16 vCPUs (AMD EPYC, Intel Xeon)."]}